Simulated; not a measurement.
{"formula": "Ag3InAl2Se6", "space_group": "I-4", "property": "relaxed structure and formation energy", "method": {"name": "r²SCAN+rVV10", "program": "dft", "known_error": "On compounds with a large volume per atom in our tests, it missed measured formation enthalpies by 0.06 eV per atom and volumes by 1.7% on average. Its competing phases and elements may have used any of our builds. Put on one zero, their energies agreed within 0.13 meV per atom in nine of ten, but about one magnetic run in fifty ended in another state."}, "notes": ["A learned potential took the relaxation's first steps, and DFT finished it. No distortion of lower symmetry was looked for, except any that an order of spins or orbitals brings, so the crystal may be unstable against one.", "The hull is built from a list of measured and predicted phases of these elements, in the same method. Most of those were relaxed by a learned potential and then loosely by DFT, which in a few left the potential's cell as it was.", "In our tests the cohesive energies of 22 transition metals missed by 0.4 eV per atom on average, and a compound carries its elements' errors in proportion.", "A label such as Ag1 counts that element's sites, in the structure's order.", "The formation energy is relative to fcc Ag, fcc In, fcc Al and trigonal Se.", "Our list of phases has no other structure of this formula, so none was compared.", "r²SCAN+rVV10 puts Cu's and Ag's filled d levels too high, so such a compound's gap is typically 0.6 to 1.1 eV too narrow, and can close."], "values": {"formation_energy_eV_per_atom": -0.639, "energy_above_hull_meV_per_atom": 1, "cohesive_energy_eV_per_atom": 3.63, "band_gap_eV": 1.24, "gap_is_direct": true, "least_direct_gap_eV": 1.24, "density_g_per_cm3": 5.28, "volume_Å3_per_atom": 25.35, "magnetic_order": "none", "dimensions_of_bonding": 3, "is_polar": false, "nearest_neighbours_Å": {"Al–Se": 2.39, "In–Se": 2.59, "Ag–Se": 2.63}, "neighbours": {"Ag1, Ag2, Ag3 and Ag4": "4 Se at 2.63 to 2.66 Å [AgSe₄ tetrahedron, angles 103 to 120°]", "In": "4 Se at 2.59 Å [InSe₄ tetrahedron]", "Al1, Al2 and Al3": "4 Se at 2.39 to 2.40 Å [AlSe₄ tetrahedron, angles 106 to 112°]", "Se1": "2 Al at 2.40 Å (115° apart) and 2 Ag at 2.65 Å", "Se2 and Se3": "1 Al at 2.39 Å, 1 In at 2.59 Å and 2 Ag at 2.63 to 2.66 Å"}, "lowest_mixture_of_other_formulas": [{"formula": "AgAlSe2", "space_group": "I-42d", "share_of_atoms": 0.667, "formation_energy_eV_per_atom": -0.712, "structure_is_from": "the Materials Project"}, {"formula": "AgInSe2", "space_group": "I-42d", "share_of_atoms": 0.333, "formation_energy_eV_per_atom": -0.499, "structure_is_from": "the Materials Project"}], "energy_above_that_mixture_meV_per_atom": 1}, "structure": {"cell": {"a": 6.024, "c": 33.53}, "sites": [["Ag", "2a", 0, 0, 0], ["Ag", "2c", 0, 0.5, 0.25], ["Ag", "4e", 0, 0, 0.3365], ["Ag", "4f", 0, 0.5, 0.5792], ["In", "4e", 0, 0, 0.166], ["Al", "2b", 0, 0, 0.5], ["Al", "2d", 0, 0.5, 0.75], ["Al", "4f", 0, 0.5, 0.0804], ["Se", "8g", 0.2134, 0.2517, 0.4601], ["Se", "8g", 0.2269, 0.2609, 0.12], ["Se", "8g", 0.2319, 0.2677, 0.7902]], "relaxed_in": "r²SCAN+rVV10", "before_relaxation": {"source": "a guess, made by putting other elements into another crystal's structure, and relaxing or resizing it with learned potentials", "space_group": "I-4", "cell": {"a": 6.03, "c": 33.966}, "sites": [["Ag", "2a", 0, 0, 0], ["Ag", "2c", 0, 0.5, 0.25], ["Ag", "4e", 0, 0, 0.3354], ["Ag", "4f", 0, 0.5, 0.5804], ["In", "4e", 0, 0, 0.1656], ["Al", "2b", 0, 0, 0.5], ["Al", "2d", 0, 0.5, 0.75], ["Al", "4f", 0, 0.5, 0.0803], ["Se", "8g", 0.2135, 0.2508, 0.4599], ["Se", "8g", 0.227, 0.2639, 0.1202], ["Se", "8g", 0.2301, 0.2669, 0.7899]]}}, "notes_on_the_results": {"notes": ["Through its 4 Se, Ag1 shares corners with 4 Ag (Ag–Se–Ag 99°) and 8 Al. Through their 4 Se, Ag2 and Ag3 each share corners with 4 Ag (Ag–Se–Ag 103 to 104°), 4 In and 4 Al. Through its 4 Se, Ag4 shares corners with 4 Ag (Ag–Se–Ag 99 to 103°), 2 In and 6 Al. Through its 4 Se, In shares corners with 8 Ag and 4 Al. Through its 4 Se, Al1 shares corners with 8 Ag and 4 Al (Al–Se–Al 115°). Through its 4 Se, Al2 shares corners with 8 Ag and 4 In. Through its 4 Se, Al3 shares corners with 8 Ag, 2 In and 2 Al (Al–Se–Al 115°).", "The relaxed crystal is itself among the listed phases, one built by analogy with a form of Ag₃InGa₂Se₆.", "No moments survive from a start with parallel spins.", "The band gap is direct, at Γ."]}, "run_times": {"relaxation_and_ground_state": ["The learned potential PET-MAD, first guess at the structure, which DFT may not use (24 atoms): 13 s on 4 vCPUs (AMD EPYC).", "r²SCAN+rVV10 single point, 2 runs (24 atoms): 18 s (72 k-points) and 19 s (25 k-points, spin-polarised) on 16 vCPUs (AMD EPYC).", "r²SCAN+rVV10 relaxation (24 atoms, 25 k-points, 5 steps): 22 s on 16 vCPUs (AMD EPYC).", "r²SCAN+rVV10 single point with band energies, 2 runs (24 atoms, 25 k-points): 17 s (bands at 13 k-points) and 26 s (bands at 32 k-points) on 16 vCPUs (AMD EPYC).", "Together these used 28 vCPU-minutes."]}}